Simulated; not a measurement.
{"material": "Al0.67Sc0.33N with Gd on 16.7% of the cation sites, stress-free", "series": ["Wurtzites with 8 Gd on cation sites, in a cell of 48 formula units, stress-free: the host changes", "Al0.67Sc0.33N with 8 X on cation sites, in a cell of 48 formula units, stress-free: the element X changes", "Al0.67Sc0.33N with n Gd on cation sites, in a cell of 48 formula units, stress-free: the number n changes"], "method": "Plane-wave PAW DFT in our DFT code, with static nuclei, in a neutral periodic cell of 48 formula units, Al24Sc16Gd8N48. Structures were searched with the learned potential PET-MAD, which also proposed the steps, and relaxed on r²SCAN+rVV10's forces at the k-point (¼, ¼, ¼). Values in r²SCAN, PBEsol and LDA are each relaxed again in that functional, on its own lattice, and HSE06's are single points on the r²SCAN+rVV10 structures. Energies, gaps and charges are taken on four k-points that include Γ, after a search for lower electronic states, which also tries spin in the main method, and in the others if the gap is narrow. A gap is between the last filled and the first empty level there, a defect's included. The smooth cutoff is centred at 570 eV, or 510 eV in HSE06. The cell's size and c/a are free, and it keeps its hexagonal or cubic shape. The cations are in one fixed quasi-random arrangement. The 4f shell of Gd is held in the core. Coordinations are Hoppe's effective ones, with their weighted bond lengths. The layered structure is the wurtzite's own cell, relaxed with each column's mean buckling held at zero, so it needn't be a minimum. Rock salt and zinc blende have a quasi-random arrangement of their own. Two cells' levels are lined up by the mean electrostatic potential at their N atoms. There is no vibrational, surface or interface energy.", "known_errors": ["The checks against measurements give mean differences, for r²SCAN+rVV10 unless another method is named. Our marks were set beforehand. A value's is in brackets, and changes between compositions or stresses have to be within 50% of their size, with 80% going the right way.", "The lattice constant a, against AlScN and GaScN films: 0.8% off on 13 values (mark 1%); the changes are 31% off; 9 of 9 go the right way. This met our marks.", "The ratio c/a, against AlScN, AlBN, GaScN and ZnMgO films: 0.9% off on 20 values (mark 1.5%); the changes are 33% off; 12 of 12 go the right way. This met our marks.", "The HSE06 gap, against AlScN, AlBN, AlYN and ZnMgO films: 12% off on 13 values (mark 10%); the changes are 39% off; 7 of 8 go the right way. This missed our marks.", "The dopant's share past which rock salt is lower than wurtzite, against where it first appears in films: 33% off on 4 values (mark 25%). This missed our marks. It's 49% against 35 to 40% in AlScN, 37% against 58% in ZnMgO, and 19% against 30% in AlCrN.", "Other dopants weren't checked, nor the effects of vacancies or strain.", "VASP's r²SCAN+rVV10 differs by 1% on 7 energies (of 339 meV per formula unit on average).", "In undoped crystals, on 33 energies (of 350 meV per formula unit on average), the differences from the RPA are 3% for r²SCAN+rVV10, 5% for r²SCAN, 9% for PBEsol, 6% for LDA and 4% for HSE06.", "A doped cell's stress-free phases are searched twice, the second time harder. So a lower form may remain.", "Another quasi-random arrangement of the dopants changed 36 energies between phases by 5% on average, and 27 meV per formula unit at most."], "energy_over_the_wurtzite_phase_meV_per_formula_unit": {"layered hexagonal (held flat)": {"r²SCAN+rVV10": 111.8, "r²SCAN": 120.2, "PBEsol": 79.4, "LDA": 75.6, "HSE06": 109.8, "methods_agree_on_the_sign": "yes"}, "rock salt": {"r²SCAN+rVV10": 138.1, "r²SCAN": 181.7, "PBEsol": 74.6, "LDA": 56.5, "HSE06": 160.6, "methods_agree_on_the_sign": "yes"}, "zinc blende": {"r²SCAN+rVV10": 146.5, "r²SCAN": 143.8, "PBEsol": 139.3, "LDA": 145.3, "HSE06": 149.0, "methods_agree_on_the_sign": "yes"}}, "lowest_of_these": {"r²SCAN+rVV10": "wurtzite", "r²SCAN": "wurtzite", "PBEsol": "wurtzite", "LDA": "wurtzite", "HSE06": "wurtzite"}, "changes": {"from": "AlN with Sc on 33.3% of the cation sites, stress-free", "the layered hexagonal (held flat) phase's energy over the wurtzite phase's, in meV per formula unit": {"r²SCAN+rVV10": 36.2, "r²SCAN": 33.9, "PBEsol": 38.7, "LDA": 44.6, "HSE06": 35.7, "methods_agree_on_the_sign": "yes"}, "the rock salt phase's energy over the wurtzite phase's, in meV per formula unit": {"r²SCAN+rVV10": 36.2, "r²SCAN": 34.3, "PBEsol": 48.2, "LDA": 53.2, "HSE06": 51.6, "methods_agree_on_the_sign": "yes"}, "the zinc blende phase's energy over the wurtzite phase's, in meV per formula unit": {"r²SCAN+rVV10": 42.9, "r²SCAN": 41.7, "PBEsol": 40.4, "LDA": 42.1, "HSE06": 42.1, "methods_agree_on_the_sign": "yes"}, "the wurtzite phase's gap, in eV": {"r²SCAN+rVV10": -0.68, "r²SCAN": -0.69, "PBEsol": -0.58, "LDA": -0.59, "HSE06": -0.74, "methods_agree_on_the_sign": "yes"}, "the wurtzite phase's last filled and first empty levels, in eV": {"HSE06": [0.3, -0.44]}}, "phases": {"wurtzite": {"search": "PET-MAD relaxed 51 starts, of which 51 kept this phase, and r²SCAN+rVV10 refined 2.", "r²SCAN+rVV10": {"a_A": 3.402, "c_A": 5.062, "c_over_a": 1.488, "mean_u": 0.4048, "least_and_most_buckling_of_a_column_A": [0.24, 0.67], "volume_per_cation_site_A3": 25.36, "by_element": {"Al": {"coordination": 3.9, "bond_A": 1.921, "bader_charge_e": 2.48}, "Sc": {"coordination": 4.0, "bond_A": 2.102, "bader_charge_e": 1.88}, "Gd": {"coordination": 4.1, "bond_A": 2.26, "bader_charge_e": 1.86}, "N": {"coordination": 3.5, "bond_A": 1.994, "bader_charge_e": -2.18}}}, "r²SCAN": {"a_A": 3.405, "c_A": 5.084}, "PBEsol": {"a_A": 3.408, "c_A": 5.019}, "LDA": {"a_A": 3.385, "c_A": 4.956}, "gap_eV": {"r²SCAN+rVV10": 3.02, "r²SCAN": 3.06, "PBEsol": 2.61, "LDA": 2.55, "HSE06": 3.84}}, "layered hexagonal (held flat)": {"r²SCAN+rVV10": {"a_A": 3.543, "c_A": 4.52, "c_over_a": 1.276, "mean_u": 0.5, "least_and_most_buckling_of_a_column_A": [0.0, 0.0], "volume_per_cation_site_A3": 24.57, "by_element": {"Al": {"coordination": 4.0, "bond_A": 1.976, "bader_charge_e": 2.49}, "Sc": {"coordination": 4.7, "bond_A": 2.139, "bader_charge_e": 1.88}, "Gd": {"coordination": 4.8, "bond_A": 2.284, "bader_charge_e": 1.85}, "N": {"coordination": 4.1, "bond_A": 2.057, "bader_charge_e": -2.18}}}, "r²SCAN": {"a_A": 3.548, "c_A": 4.532}, "PBEsol": {"a_A": 3.546, "c_A": 4.494}, "LDA": {"a_A": 3.517, "c_A": 4.453}, "gap_eV": {"r²SCAN+rVV10": 1.24, "r²SCAN": 1.27, "PBEsol": 0.86, "LDA": 0.79, "HSE06": 1.95}, "last_filled_and_first_empty_levels'_shifts_from_the_wurtzite_phase_eV": {"HSE06": [1.11, -0.78]}}, "rock salt": {"search": "PET-MAD relaxed 51 starts, of which 51 kept this phase, and r²SCAN+rVV10 refined 2.", "r²SCAN+rVV10": {"a_A": 4.412, "volume_per_cation_site_A3": 21.46, "by_element": {"Al": {"coordination": 5.1, "bond_A": 2.067, "bader_charge_e": 2.5}, "Sc": {"coordination": 5.7, "bond_A": 2.209, "bader_charge_e": 1.89}, "Gd": {"coordination": 5.7, "bond_A": 2.339, "bader_charge_e": 1.86}, "N": {"coordination": 5.1, "bond_A": 2.142, "bader_charge_e": -2.19}}}, "r²SCAN": {"a_A": 4.424}, "PBEsol": {"a_A": 4.397}, "LDA": {"a_A": 4.361}, "gap_eV": {"r²SCAN+rVV10": 1.07, "r²SCAN": 1.15, "PBEsol": 0.62, "LDA": 0.54, "HSE06": 1.75}, "last_filled_and_first_empty_levels'_shifts_from_the_wurtzite_phase_eV": {"HSE06": [0.93, -1.16]}}, "zinc blende": {"search": "PET-MAD relaxed 51 starts, of which 51 kept this phase, and r²SCAN+rVV10 refined 2.", "r²SCAN+rVV10": {"a_A": 4.684, "volume_per_cation_site_A3": 25.69, "by_element": {"Al": {"coordination": 4.0, "bond_A": 1.929, "bader_charge_e": 2.47}, "Sc": {"coordination": 4.0, "bond_A": 2.086, "bader_charge_e": 1.86}, "Gd": {"coordination": 4.0, "bond_A": 2.251, "bader_charge_e": 1.83}, "N": {"coordination": 3.6, "bond_A": 2.001, "bader_charge_e": -2.16}}}, "r²SCAN": {"a_A": 4.692}, "PBEsol": {"a_A": 4.68}, "LDA": {"a_A": 4.64}, "gap_eV": {"r²SCAN+rVV10": 2.72, "r²SCAN": 2.75, "PBEsol": 2.33, "LDA": 2.31, "HSE06": 3.47}, "last_filled_and_first_empty_levels'_shifts_from_the_wurtzite_phase_eV": {"HSE06": [-0.07, -0.43]}}}, "r²SCAN+rVV10_structure_of_the_wurtzite_phase": {"cell_A": [[10.205, 0.0, 0.0], [0.0, 11.784, 0.0], [0.0, 0.0, 10.124]], "fractional_positions": {"Al": "0.0014 0.0093 0.0060; 0.1649 0.2380 0.0155; 0.9903 0.1536 0.2492; 0.9944 0.0061 0.5021; 0.9968 0.1522 0.7559; 0.1609 0.9304 0.2549; 0.0061 0.5068 0.5100; 0.0023 0.6788 0.7675; 0.1584 0.9247 0.7551; 0.3463 0.1624 0.2568; 0.5063 0.4049 0.2676; 0.5154 0.2487 0.4991; 0.3411 0.4952 0.0212; 0.4952 0.7547 0.0099; 0.5023 0.9212 0.2527; 0.4918 0.7517 0.4992; 0.4902 0.9162 0.7585; 0.8405 0.2378 0.0045; 0.6675 0.1692 0.2461; 0.8320 0.2395 0.5000; 0.6725 0.1567 0.7596; 0.8324 0.9314 0.2498; 0.6644 0.4939 0.5002; 0.8429 0.9274 0.7657", "Sc": "0.1701 0.4087 0.2317; 0.0008 0.4913 0.9981; 0.1703 0.7626 0.9849; 0.1647 0.7606 0.5103; 0.3248 0.9993 0.0069; 0.4936 0.2492 0.9952; 0.3362 0.9927 0.4860; 0.3310 0.1570 0.7425; 0.4972 0.4070 0.7256; 0.3359 0.6800 0.2369; 0.3371 0.5091 0.4758; 0.3345 0.6713 0.7529; 0.6635 0.0018 0.9890; 0.8334 0.3991 0.2614; 0.8313 0.7666 0.9963; 0.6554 0.6691 0.2466", "Gd": "0.1624 0.2426 0.4788; 0.1781 0.4147 0.7595; 0.0030 0.6732 0.2364; 0.6655 0.0136 0.5024; 0.8423 0.3981 0.7294; 0.6614 0.4903 0.9991; 0.8316 0.7557 0.5006; 0.6598 0.6754 0.7464", "N": "0.9993 0.0009 0.1927; 0.1669 0.2254 0.2113; 0.9731 0.1556 0.4340; 0.1558 0.4300 0.4478; 0.9993 0.9987 0.6939; 0.1489 0.2316 0.7011; 0.0028 0.1660 0.9491; 0.1822 0.4046 0.9952; 0.9934 0.4865 0.1972; 0.1777 0.7813 0.1896; 0.0106 0.6587 0.4579; 0.1484 0.9315 0.4423; 0.0080 0.5271 0.7051; 0.1579 0.7627 0.7267; 0.9992 0.6683 0.9621; 0.1502 0.9345 0.9406; 0.3357 0.0035 0.2189; 0.5006 0.2492 0.2024; 0.3666 0.1648 0.4460; 0.5111 0.4059 0.4583; 0.3278 0.9866 0.7009; 0.5188 0.2291 0.6900; 0.3198 0.1672 0.9503; 0.4719 0.4137 0.9332; 0.3553 0.4943 0.2140; 0.4992 0.7704 0.1933; 0.3341 0.6842 0.4458; 0.5016 0.9006 0.4365; 0.3434 0.5110 0.6786; 0.4842 0.7713 0.6850; 0.3444 0.6561 0.9699; 0.4866 0.9046 0.9447; 0.6614 0.0076 0.2085; 0.8347 0.2283 0.1897; 0.6725 0.1951 0.4288; 0.8422 0.4132 0.4765; 0.6634 0.9922 0.7350; 0.8326 0.2066 0.6845; 0.6767 0.1745 0.9446; 0.8446 0.3912 0.9547; 0.6601 0.4860 0.2222; 0.8174 0.7733 0.2100; 0.6413 0.6538 0.4618; 0.8482 0.9325 0.4351; 0.6627 0.4930 0.6930; 0.8526 0.7694 0.7318; 0.6545 0.6807 0.9728; 0.8472 0.9377 0.9511"}}, "run_times": ["one phase's search with PET-MAD, and its r²SCAN+rVV10 relaxations in our DFT code, 6 runs (96 atoms): 161 to 317 s each on 8 vCPUs (AMD EPYC).", "one route's r²SCAN+rVV10 relaxations and elastic bands in our DFT code, with starts and steps from PET-MAD (96 atoms): 1,264 s on 8 vCPUs (AMD EPYC).", "r²SCAN+rVV10 single points in our DFT code, with a search for lower electronic states and Bader charges (96 atoms): 342 s on 16 vCPUs (AMD EPYC).", "the phases, bands and saddle relaxed again in r²SCAN, in our DFT code, with steps from PET-MAD (96 atoms): 473 s on 8 vCPUs (AMD EPYC).", "r²SCAN single points in our DFT code, with a search for lower electronic states (96 atoms): 151 s on 16 vCPUs (AMD EPYC).", "the phases, bands and saddle relaxed again in PBEsol, in our DFT code, with steps from PET-MAD (96 atoms): 802 s on 8 vCPUs (AMD EPYC).", "PBEsol single points in our DFT code, with a search for lower electronic states (96 atoms): 359 s on 16 vCPUs (AMD EPYC).", "the phases, bands and saddle relaxed again in LDA, in our DFT code, with steps from PET-MAD (96 atoms): 397 s on 8 vCPUs (AMD EPYC).", "LDA single points in our DFT code, with a search for lower electronic states (96 atoms): 122 s on 16 vCPUs (AMD EPYC).", "HSE06 single points in our DFT code, with a search for lower electronic states (96 atoms): 88 s on one H200."]}